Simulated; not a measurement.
{"property": "formation energy and charge levels of a defect in a 2D semiconductor or insulator", "host": "monolayer h-BN (honeycomb)", "formula": "BN", "defect": "an adatom of Ta", "symbol": "Ta_ad", "series": ["Adatoms on monolayer h-BN, with what is put in changing", "Monolayers with Ta as an adatom, with the host changing"], "method": "Plane-wave PAW DFT in our DFT code, on a free-standing monolayer that repeats only in its plane, with no symmetry and no vibrations. r²SCAN+rVV10 made 97 rough relaxations in a cell of 50 sites at one k-point, from different sites, remade bonds, random moves and net spins, and from the lowest neutral shapes among 120 relaxations in a learned potential. The search had no starts from the learned potential PET-MAD. In 3,051 other cases its starts gave a neutral form over 0.1 eV (4% of a typical gap) below the other first starts' in 1.0%, and such a form of another defect in 2.4%. That test covered only neutral states. r²SCAN+rVV10 relaxed the lowest few at each charge in the main cell of 162 sites at Γ, and HSE06, which has no dispersion here, relaxed the lowest few of those, and each charge's shape at the next. r²SCAN+rVV10 also tried HSE06's lowest. rev-vdW-DF2 relaxed only r²SCAN+rVV10's lowest, or failing that HSE06's. Each of these three functionals has its own lattice, which is held. Forces were brought under 0.025 eV/Å. The charges from −2 to +2 were tried. The screened hybrid is a single point on HSE06's structure. It is r²SCAN with a share of exact exchange that follows the sheet's calculated screening, from 18% at short range to 100% at long range. Spin–orbit coupling is only in the values that name it, which are single points with any moment along the normal. Each listed charge's lowest state in the main cell was tested by our DFT code's search for lower electronic states. A charged cell is corrected to a lone defect by our own form of the dielectric-slab correction (after Komsa and others, Phys. Rev. X 4, 031044), with r²SCAN+rVV10's static polarisabilities and the far atoms' potentials.", "lab_check_and_known_error": "This kind missed its lab check for levels, sites and ionisation energies, and passed it for the type of doping. The levels were measured by tunnelling in Mo and W dichalcogenides on substrates, while these sheets are free, and are themselves uncertain by 0.1 to 0.35 eV. With spin–orbit shifts added, HSE06's one-electron levels missed 21 measured depths by 0.30 eV on average (14% of the gap, against a mark of 10%), mostly by being shallower, and ordered 87% of clearly different pairs rightly. Its charge transition levels missed 12 by 0.29 eV (15%), the screened hybrid's by 0.27 (14%), and both ordered only 55% rightly. HSE06 had the measured type of doping in 24 of 26 cases, and the site, shape or spin in 10 of 14, some of them measured on thicker crystals, and two hosts' ionisation energies missed by 3% on average. Before doubtful measurements were set aside those were 25 of 29, 10 of 15 and, for three hosts, 6%. No formation energy was checked against a measurement. In r²SCAN+rVV10, and mostly in Mo and W dichalcogenides, a cell about twice as large moved formation energies and levels by 0.02 eV on average (under 1% of the mean energy or gap), though a shallow carrier's can move by 0.2. In that functional VASP repeated 49 formation energies to 0.02 eV on average (0.7% of their mean size), and 99 levels to under 0.01 eV (0.3% of the gap). In 59 cases from across this kind, a search with three times the starts found an HSE06 state that was over 0.1 eV lower (4% of a typical gap) at 10 of 195 charges, by up to 0.85 eV, though at none in a Mo or W dichalcogenide.", "definitions": "A defect counts as named while its guests stay near their sites and no other atom leaves its own by most of a bond. Other defects of the same atoms, such as swaps, weren't searched in full. Charge transition levels are thermodynamic, between the lowest shapes and spins found at each charge, and include the weakly screened energy of charging a sheet in vacuum. Of the band gaps, only the screened hybrid's and G₀W₀'s have that energy too, so a level just beyond another method's edge (a negative depth) can be inside a free sheet's gap. The screened hybrid's depths can be a few tenths of an eV too large, as its gap is mostly wider than G₀W₀'s and lacks spin–orbit coupling. A substrate or a dielectric would narrow the gap, and make donors and acceptors shallower. A carrier spreads over the cell if its mean weight on the outer half of the atoms is over 60% of that on all. A charge that is only such a carrier isn't counted, and a method that doesn't hold a charge has no value for its levels. A defect that is positive at mid-gap acts as a donor, and one that is negative as an acceptor, while a neutral one may still be a deep trap. There two charges are given where a level lies within 0.1 eV, and a neutral defect's spread carrier counts as given up. The screening length is 2π times the in-plane polarisability. One-electron levels are Kohn–Sham eigenvalues above that method's valence band, aligned by the far atoms with no charge correction. They're among the ten bands on either side of the last filled one, less those that spread over the cell. Without spin or spin–orbit coupling each holds two electrons. HSE06's solid reservoirs have r²SCAN+rVV10's cells, which are scaled to its own minimum unless they hold layers, chains or molecules. In a limit that is rich in one of the host's elements, the monolayer sets the other's, and no further compound is considered. A method in which the monolayer is unstable against its elements has no such limits. Heights count from the bent sheet, and nearest atoms are in Å from the defect's middle, with z along the normal. Moments are Hirshfeld's. A small v is a vacancy.", "notes": ["The bottom of this sheet's conduction band is a weakly bound state near the vacuum level, so depths from it are less sure.", "Ta_ad(-1) has another spin within 0.05 eV in HSE06, so its spin is undecided.", "At the charge -2, HSE06 didn't hold a further electron at the defect."], "host_values": {"lattice_constants_Å": {"HSE06": [2.495], "r²SCAN+rVV10": [2.499], "rev-vdW-DF2": [2.509]}, "bonds_in_HSE06_Å": {"B–N": [1.44]}, "band_gap_eV": {"HSE06": 5.67, "screened hybrid": 7.72, "r²SCAN+rVV10": 5.21, "rev-vdW-DF2": 4.36, "r²SCAN+rVV10 with spin–orbit coupling": 5.21, "G₀W₀ from r²SCAN, on HSE06's structure": 7.34}, "valence_band_from_the_vacuum_eV": {"HSE06": -6.57, "screened hybrid": -7.85, "r²SCAN+rVV10": -6.04, "rev-vdW-DF2": -5.97, "r²SCAN+rVV10 with spin–orbit coupling": -6.04}, "static_screening_length_in_r²SCAN+rVV10_Å": 8.6, "formation_energy_eV_per_formula_unit": {"HSE06": -2.67, "r²SCAN+rVV10": -2.69, "rev-vdW-DF2": -2.55}}, "formation_energy_when_neutral_eV": {"from bcc Ta": {"HSE06": 7.29, "r²SCAN+rVV10": 7.5, "rev-vdW-DF2": 7.66}}, "energy_released_as_the_free_neutral_atom_joins_the_sheet_eV": {"HSE06": 0.28, "r²SCAN+rVV10": 0.8, "rev-vdW-DF2": 0.59}, "charge_with_the_Fermi_level_at_mid_gap": {"HSE06": "0", "screened hybrid": "0", "r²SCAN+rVV10": "0", "rev-vdW-DF2": "0"}, "charges_stable_within_the_gap": {"HSE06": [1, 0, -1], "screened hybrid": [1, 0, -1]}, "charge_transition_levels": [{"transition": "(+2/+1)", "from_the_vacuum_eV": {"HSE06": -7.85, "screened hybrid": -8.05, "r²SCAN+rVV10": -7.84, "r²SCAN+rVV10 with spin–orbit coupling": -7.85}, "above_the_valence_band_eV": {"HSE06": -1.29, "screened hybrid": -0.2, "r²SCAN+rVV10": -1.8, "r²SCAN+rVV10 with spin–orbit coupling": -1.81}, "below_the_conduction_band_eV": {"HSE06": 6.95, "screened hybrid": 7.92, "r²SCAN+rVV10": 7.01, "r²SCAN+rVV10 with spin–orbit coupling": 7.01}}, {"transition": "(+1/0)", "from_the_vacuum_eV": {"HSE06": -4.29, "screened hybrid": -4.29, "r²SCAN+rVV10": -4.29, "rev-vdW-DF2": -4.54, "r²SCAN+rVV10 with spin–orbit coupling": -4.25}, "above_the_valence_band_eV": {"HSE06": 2.28, "screened hybrid": 3.55, "r²SCAN+rVV10": 1.75, "rev-vdW-DF2": 1.44, "r²SCAN+rVV10 with spin–orbit coupling": 1.79}, "below_the_conduction_band_eV": {"HSE06": 3.39, "screened hybrid": 4.17, "r²SCAN+rVV10": 3.45, "rev-vdW-DF2": 2.93, "r²SCAN+rVV10 with spin–orbit coupling": 3.42}}, {"transition": "(0/-1)", "from_the_vacuum_eV": {"HSE06": -1.57, "screened hybrid": -1.48, "r²SCAN+rVV10": -1.68, "rev-vdW-DF2": -2.28, "r²SCAN+rVV10 with spin–orbit coupling": -1.73}, "above_the_valence_band_eV": {"HSE06": 5.0, "screened hybrid": 6.37, "r²SCAN+rVV10": 4.36, "rev-vdW-DF2": 3.69, "r²SCAN+rVV10 with spin–orbit coupling": 4.31}, "below_the_conduction_band_eV": {"HSE06": 0.67, "screened hybrid": 1.35, "r²SCAN+rVV10": 0.84, "rev-vdW-DF2": 0.67, "r²SCAN+rVV10 with spin–orbit coupling": 0.9}}], "agreement_of_the_methods": "HSE06, r²SCAN+rVV10 and rev-vdW-DF2 agree on the sign of the formation energy from the elements, and span 0.37 eV, or 5% of the largest. HSE06, screened hybrid, r²SCAN+rVV10 and rev-vdW-DF2 agree on its charge at mid-gap. From the vacuum, the 3 functionals' (+2/+1) levels span 0.21 eV, or 4% of HSE06's gap. From the vacuum, the 4 functionals' (+1/0) levels span 0.25 eV, or 4% of HSE06's gap. From the vacuum, the 4 functionals' (0/-1) levels span 0.80 eV, or 14% of HSE06's gap.", "states": [{"charge": 2, "method": "HSE06", "net_spin_μB": 3, "structure": "One Ta lies 1.87 Å from the sheet's middle plane, in a hollow, with 3 N at 2.26 Å and 3 B at 2.45 Å. The sheet bends by 0.3 Å across the cell.", "largest_moments_μB": ["Ta 2.56", "B 0.06", "B 0.06", "B 0.06"], "Bader_charges_e": ["Ta +1.43"], "one_electron_levels_in_the_gap_eV": {"HSE06": ["0.65: up, empty, 87% on Ta, 8% on N", "1.59 (×2): up, empty, 80% on Ta, 12% on N, 8% on B", "4.51 (×2): up, empty, 45% on B, 30% on N, 25% on Ta", "4.93: up, empty, 64% on B, 33% on N", "5.04 (×2): up, empty, 53% on B, 30% on N, 17% on Ta", "1.50: down, empty, 78% on Ta, 13% on N, 9% on B", "1.94 (×3): down, empty, 69% on Ta, 16% on B, 14% on N", "2.67 (×2): down, empty, 79% on Ta, 11% on N, 9% on B", "5.07: down, empty, 65% on B, 31% on N", "5.14 (×2): down, empty, 55% on B, 23% on N, 22% on Ta", "5.26: down, empty, 66% on B, 26% on N, 8% on Ta"], "r²SCAN+rVV10 with spin–orbit coupling": ["0.00: empty", "0.51: empty", "0.75: empty", "1.06: empty", "1.16: empty", "1.30: empty", "1.40: empty", "1.85: empty", "1.99: empty", "3.70: empty", "3.78: empty", "4.21: empty", "4.35 (×3): empty", "4.43 (×2): empty", "4.52 (×3): empty"]}, "charge_correction_eV": 3.85, "nearest_atoms": ["Ta 0.00 0.00 2.09", "N 0.00 -1.42 0.33", "N -1.23 0.71 0.33", "N 1.23 0.71 0.34", "B 1.30 -0.75 0.15", "B -1.29 -0.75 0.15", "B 0.00 1.50 0.15"]}, {"charge": 1, "method": "HSE06", "net_spin_μB": 4, "structure": "One Ta lies 2.00 Å from the sheet's middle plane, in a hollow, with 3 N at 2.40 Å and 3 B at 2.52 Å.", "largest_moments_μB": ["Ta 3.41", "B 0.08", "B 0.08", "B 0.08", "N 0.05", "N 0.05", "N 0.05"], "Bader_charges_e": ["Ta +0.83"], "one_electron_levels_in_the_gap_eV": {"HSE06": ["0.17 (×2): up, filled, 74% on Ta, 16% on N, 10% on B", "1.21: up, filled, 87% on Ta, 8% on N", "3.23 (×2): up, empty, 83% on Ta, 9% on N, 7% on B", "5.16 (×2): up, empty, 43% on B, 29% on Ta, 28% on N", "5.57: up, empty, 66% on B, 29% on N, 5% on Ta", "3.28: down, empty, 70% on Ta, 16% on N, 14% on B", "3.56 (×2): down, empty, 52% on Ta, 30% on B, 18% on N", "4.65 (×2): down, empty, 74% on Ta, 15% on B, 11% on N", "4.71: down, empty, 71% on Ta, 17% on B, 12% on N"], "r²SCAN+rVV10 with spin–orbit coupling": ["0.23: filled", "1.01: filled", "2.17: empty", "2.30: empty", "2.73: empty", "2.77: empty", "2.86: empty", "3.75: empty", "3.83: empty", "3.99: empty", "4.31: empty", "4.44: empty", "4.81: empty", "5.00 (×2): empty", "5.06 (×3): empty", "5.12: empty", "5.15: empty"]}, "charge_correction_eV": 0.9, "nearest_atoms": ["Ta 0.00 0.00 2.08", "N 1.24 0.72 0.15", "N 0.00 -1.43 0.15", "N -1.24 0.72 0.15", "B 1.28 -0.74 0.04", "B -1.28 -0.74 0.04", "B 0.00 1.48 0.04"]}, {"charge": 0, "method": "HSE06", "net_spin_μB": 5, "structure": "One Ta lies 2.35 Å from the sheet's middle plane, in line with a site of N along the normal, with 1 N at 2.30 Å and 3 B at 2.74 Å. The sheet bends by 0.2 Å across the cell.", "largest_moments_μB": ["Ta 4.23", "B 0.10", "B 0.10", "B 0.10", "N 0.09"], "Bader_charges_e": ["Ta +0.26"], "one_electron_levels_in_the_gap_eV": {"HSE06": ["1.53: up, filled, 82% on Ta, 10% on N, 8% on B", "2.53 (×2): up, filled, 75% on Ta, 12% on B, 12% on N", "2.84 (×2): up, filled, 89% on Ta, 6% on B, 6% on N", "4.89: up, empty, 86% on Ta, 9% on B, 5% on N", "5.36 (×2): up, empty, 50% on Ta, 28% on B, 22% on N", "4.60: down, empty, 70% on Ta, 16% on N, 14% on B", "5.49 (×2): down, empty, 51% on B, 27% on Ta, 22% on N"], "r²SCAN+rVV10 with spin–orbit coupling": ["0.97: filled", "2.17: filled", "2.33: filled", "2.54: filled", "2.91: filled", "3.94: empty", "4.17: empty", "4.48: empty", "4.61: empty", "4.68: empty", "4.78: empty"]}, "nearest_atoms": ["Ta 0.00 0.00 2.51", "N 0.00 0.00 0.20", "B 0.00 -1.46 0.19", "B 1.26 0.73 0.19", "B -1.27 0.73 0.19"], "next_states_found": [{"higher_by_eV": {"HSE06": 0.11}, "net_spin_μB": 3, "structure": "One Ta lies 1.94 Å from the sheet's middle plane, in a hollow, with 3 B at 2.23 and 2.50 (×2) Å and 3 N at 2.40 (×2) and 2.41 Å. The sheet bends by 0.2 Å across the cell."}]}, {"charge": -1, "method": "HSE06", "net_spin_μB": 2, "structure": "One Ta lies 1.92 Å from the sheet's middle plane, in a hollow, with 3 B at 2.25 (×2) and 2.51 Å and 3 N at 2.43 Å. The sheet bends by 0.3 Å across the cell.", "largest_moments_μB": ["Ta 1.78", "B 0.06"], "Bader_charges_e": ["Ta +0.18"], "one_electron_levels_in_the_gap_eV": {"HSE06": ["0.21 (×2): up, filled, 87% on N, 12% on B", "3.16: up, filled, 75% on Ta, 13% on N, 12% on B", "3.27: up, filled, 50% on Ta, 31% on B, 18% on N", "3.46: up, filled, 57% on Ta, 24% on B, 18% on N", "3.80: up, filled, 88% on Ta, 6% on B, 6% on N", "0.22 (×2): down, filled, 87% on N, 12% on B", "3.60: down, filled, 44% on Ta, 37% on B, 20% on N", "3.83: down, filled, 54% on Ta, 26% on B, 20% on N", "5.63: down, empty, 46% on Ta, 32% on B, 22% on N"], "r²SCAN+rVV10 with spin–orbit coupling": ["0.21 (×4): filled", "2.83: filled", "3.09: filled", "3.23: filled", "3.34: filled", "3.44: filled", "3.60: filled", "4.82: empty", "5.00: empty"]}, "charge_correction_eV": 1.0, "nearest_atoms": ["Ta 0.00 0.00 2.15", "B 1.27 -0.78 0.46", "B -1.27 -0.78 0.46", "N -1.24 0.70 0.18", "N 1.24 0.70 0.18", "N 0.00 -1.48 0.21", "B 0.00 1.42 0.08"], "next_states_found": [{"higher_by_eV": {"HSE06": 0.03}, "net_spin_μB": 4, "structure": "One Ta lies 2.31 Å from the sheet's middle plane, in line with a site of N along the normal, with 1 N at 2.32 Å and 3 B at 2.65 Å. The sheet bends by 0.3 Å across the cell."}, {"higher_by_eV": {"HSE06": 0.06}, "net_spin_μB": 2, "structure": "One Ta lies 2.19 Å from the sheet's middle plane, in line with a site of N along the normal, with 1 N at 2.29 Å and 3 B at 2.38 (×2) and 2.82 Å. The sheet bends by 0.4 Å across the cell."}]}], "lowest_neutral_shapes_of_the_search": [{"method": "r²SCAN+rVV10, roughly, in the small cell", "above_the_lowest_eV": 0.0, "net_spin_μB": 5, "structure": "One Ta lies 2.30 Å from the sheet's middle plane, in line with a site of N along the normal, with 1 N at 2.29 Å and 3 B at 2.70 Å."}, {"method": "r²SCAN+rVV10, roughly, in the small cell", "above_the_lowest_eV": 0.06, "net_spin_μB": 3, "structure": "One Ta lies 1.95 Å from the sheet's middle plane, in a hollow, with 3 B at 2.24 and 2.51 (×2) Å and 3 N at 2.41 (×2) and 2.43 Å. The sheet bends by 0.2 Å across the cell."}, {"method": "r²SCAN+rVV10, roughly, in the small cell", "above_the_lowest_eV": 0.2, "net_spin_μB": 3, "structure": "One Ta lies 2.08 Å from the sheet's middle plane, in a hollow, with 3 N at 2.46, 2.49 and 2.70 Å and 3 B at 2.46, 2.59 and 2.63 Å."}], "run_times": ["r²SCAN+rVV10 single point in our DFT code (50 atoms): 9 s on 4 vCPUs (AMD EPYC).", "r²SCAN+rVV10 rough relaxations of the search, up to eight in turn, in our DFT code, 22 runs (51 atoms): 47 to 8,528 s each on 4 vCPUs (AMD EPYC 9755).", "relaxations with a learned potential, and not DFT (51 atoms): 6 s on one shared H100.", "r²SCAN+rVV10 single point in our DFT code, 6 runs (162 to 163 atoms): 28 to 242 s each on 16 vCPUs (AMD EPYC, AMD EPYC 9755).", "r²SCAN+rVV10 relaxation in our DFT code, 16 runs (163 atoms): 197 to 2,408 s each on 16 vCPUs (AMD EPYC 9755, Intel Xeon 6975P-C).", "HSE06 single point in our DFT code (162 atoms): 16 s on one H200.", "HSE06 relaxation in our DFT code, 14 runs (163 atoms): 23 to 218 s each on one H100.", "HSE06 search for a lower electronic state in our DFT code, 6 runs (163 atoms): 34 to 173 s each on one H100.", "r²SCAN+rVV10 search for a lower electronic state in our DFT code, 6 runs (163 atoms): 310 to 2,254 s each on 16 vCPUs (AMD EPYC 9755, Intel Xeon 6975P-C).", "screened hybrid single point in our DFT code (162 atoms): 33 s on one H200.", "screened hybrid single point with a search for a lower electronic state in our DFT code, 4 runs (163 atoms): 113 to 167 s each on one H100.", "rev-vdW-DF2 single point in our DFT code (162 atoms): 27 s on 16 vCPUs (AMD EPYC).", "rev-vdW-DF2 relaxation with a search for a lower electronic state in our DFT code, 4 runs (163 atoms): 384 to 680 s each on 16 vCPUs (AMD EPYC 9755).", "r²SCAN+rVV10 spin–orbit single point in our DFT code (162 atoms): 14 s on one H200.", "r²SCAN+rVV10 spin–orbit single point with a search for a lower electronic state in our DFT code, 4 runs (163 atoms): 28 to 45 s each on one H100."]}